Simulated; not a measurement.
{"formula": "V2Br3Cl", "space_group": "C2/m", "property": "effective masses", "method": {"name": "r²SCAN+U+rVV10 without spin–orbit coupling or phonons, as the bare bands' conductivity masses, averaged over each edge's carriers at 300 K", "program": "The DFT code and BoltzTraP2 26.3.1"}, "notes": ["The layers lie in the bc plane.", "A carrier's mass is the harmonic mean over directions.", "The distance to the next band is the least at one k-point, among the states within 0.1 eV of the edge.", "The moments are held in their order, which a real crystal may have lost at 300 K. Another order, even of nearly the same energy, can halve or double a heavy mass.", "Values are capped at 50 mₑ. A heavier mass is only rough, and the interpolation's noise can make it far too light.", "These masses can depend strongly on the U, and with the same U two codes differed by a quarter in one of our tests. Real carriers in such a crystal may hop as small polarons, which are left out.", "Coordinates of k are in the reciprocal axes of the conventional cell.", "The remaining notes are on the crystal's structure and ground state.", "A non-collinear magnetic order, of which none was calculated, may be lower.", "In our tests on five chlorides and bromides, the gap in r²SCAN with a U was up to 1.5 eV too narrow.", "r²SCAN+U+rVV10 can choose the wrong magnetic order, or give one to a crystal that really has none."], "caution": "Some of these results are doubtful; see the notes after them.", "structure": {"cell": {"a": 16.271, "b": 3.765, "c": 12.76, "beta": 130.21}, "sites": [["V", "4i", 0.2488, 0, 0.1264], ["V", "4i", 0.252, 0, 0.6277], ["Br", "4i", 0.1244, 0, 0.1906], ["Br", "4i", 0.3721, 0, 0.554], ["Br", "4i", 0.3718, 0, 0.0599], ["Cl", "4i", 0.1444, 0, 0.7053]], "relaxed_in": "r²SCAN+U+rVV10 (U = 1 eV on V)", "starting_structure": "a calculated one from the Alexandria database"}, "values": {"electron_mass_mₑ": 2.8, "electron_masses_by_direction_mₑ": {"along b": 1.4, "along c": 2.6, "normal to the bc plane": "over 50"}, "electron_mass_within_layers_mₑ": 1.9, "electron_density_of_states_mass_mₑ": 8.0, "effective_density_of_conduction_states_at_300_K_per_cm3": 5.7e+20, "conduction_bottom_at": "near k = (0.87, 0.2, −0.51)", "distance_to_the_next_conduction_band_of_its_spin_eV": 0.02, "hole_mass_mₑ": 5.3, "hole_masses_by_direction_mₑ": {"along b": 3.0, "at 4° from c": 4.9, "at 4° from the normal to the bc plane": 45}, "hole_mass_within_layers_mₑ": 3.7, "hole_density_of_states_mass_mₑ": 5.8, "effective_density_of_valence_states_at_300_K_per_cm3": 3.5e+20, "valence_top_at": "Γ", "distance_to_the_next_valence_band_of_its_spin_eV": 0.02}, "ground_state": {"method": "r²SCAN+U+rVV10", "program": "dft", "energy_above_hull_meV_per_atom": 6, "magnetic_order": "antiferromagnetic"}, "notes_on_the_results": {"notes": ["Electrons, whose edge lies at a point near k = (0.87, 0.2, −0.51): 1.45 mₑ along b, 2.60 along c and 80 normal to the bc plane, with a harmonic mean of 2.76. Within the layers the mass runs from 1.45 mₑ along b to 2.60 along c, with a harmonic mean of 1.86. Their density-of-states mass, with all bands and valleys, is 8.03 mₑ. At the edge's own wavevector, the next band of its spin lies 0.05 eV higher. Among the states within 0.1 eV of the edge, that vertical distance falls to about 0.02 eV.", "HSE06 puts the conduction bottom near k = (0.17, 0.2, −0.54), so the electrons' masses may differ from these."], "on_the_method": {"known_error": "We have no test on magnets or on bands as narrow as its holes', whose masses depend strongly on the functional and the U, and whose real carriers often hop as small polarons."}}, "run_times": {"this_property": ["r²SCAN+U+rVV10 single point with band energies, 6 runs (12 atoms, 135 k-points, spin-polarised): from 20 s (bands at 1 k-point) to 80 s (bands at 320 k-points) on 16 vCPUs, summing to 4.8 min.", "BoltzTraP2, band interpolation and Boltzmann transport (12 atoms, 20 bands, 395 irreducible k-points): 9 s on 4 vCPUs (AMD EPYC).", "Together these used 77 vCPU-minutes."]}}